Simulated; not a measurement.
{"formula": "C16H24Br2N4O2S2", "space_group": "P-1", "property": "refractive index and optical absorption", "method": {"name": "r²SCAN+rVV10 by independent particles, moved to HSE06's gap, without excitons, local fields, phonons or spin–orbit coupling", "program": "dft", "known_error": "In our tests on three crystals of molecules or rare-gas atoms the refractive index was 6 to 9% too high, partly because their relaxed cells are denser than the measured ones."}, "notes": ["Local fields, which are strong in a molecule or a molecular ion, would lower the index most along its bonds, and can halve the birefringence, though they hardly changed a carbonate's.", "The onsets rest on HSE06's gap, which is too narrow in such crystals, and leave out excitons, which lower a real edge and so take back much of that error, or reverse it. In our two tests, that gap lay 0.3 and 0.4 eV above the measured edge of absorption.", "Coordinates of k are in the reciprocal axes of the conventional cell.", "The remaining notes are on the crystal's structure and ground state.", "In a crystal of molecules, the gap in r²SCAN+rVV10 was typically 35 to 45% narrower than by G₀W₀ in our tests."], "structure": {"cell": {"a": 7.216, "b": 8.222, "c": 8.893, "alpha": 74.96, "beta": 85.26, "gamma": 77.22}, "sites": [["C", "2i", 0.0741, 0.1411, 0.4176], ["C", "2i", 0.1061, 0.8341, 0.5125], ["C", "2i", 0.1108, 0.3874, 0.7314], ["C", "2i", 0.1812, 0.9748, 0.4293], ["C", "2i", 0.1644, 0.2185, 0.8451], ["C", "2i", 0.1745, 0.0586, 0.8281], ["C", "2i", 0.2828, 0.9831, 0.0758], ["C", "2i", 0.3709, 0.944, 0.3449], ["H", "2i", 0.015, 0.4804, 0.7848], ["H", "2i", 0.0399, 0.3717, 0.634], ["H", "2i", 0.1339, 0.2507, 0.356], ["H", "2i", 0.1388, 0.0244, 0.7264], ["H", "2i", 0.1898, 0.705, 0.5213], ["H", "2i", 0.2372, 0.4394, 0.6867], ["H", "2i", 0.2452, 0.7975, 0.9613], ["H", "2i", 0.2996, 0.5358, 0.0598], ["H", "2i", 0.3426, 0.5767, 0.88], ["H", "2i", 0.3703, 0.7497, 0.2259], ["H", "2i", 0.4265, 0.0624, 0.3082], ["H", "2i", 0.4744, 0.8452, 0.4199], ["O", "2i", 0.2441, 0.6007, 0.959], ["N", "2i", 0.2396, 0.9282, 0.9568], ["N", "2i", 0.3559, 0.8806, 0.2081], ["S", "2i", 0.2374, 0.2054, 0.0319], ["Br", "2i", 0.4201, 0.4483, 0.3025]], "relaxed_in": "r²SCAN+rVV10", "starting_structure": "a measured one from the Crystallography Open Database"}, "values": {"refractive_index_at_long_wavelengths": 1.78, "electronic_permittivity": 3.18, "refractive_index_at_589_nm": 1.83, "refractive_index_at_589_nm_by_polarisation": {"at 8° from a": 1.71, "at 20° from c": 1.82, "at 37° from b": 1.94}, "birefringence_at_long_wavelengths": 0.203, "birefringence_at_589_nm": 0.23, "abbe_number": 25, "onset_of_direct_absorption_at_1_per_μm_eV": 4.27, "onset_above_band_gap_eV": 0.0, "onset_of_direct_absorption_at_10_per_μm_eV": 4.37, "direct_absorption_at_589_nm_per_μm": 0, "efficiency_of_an_ideal_solar_cell_0.5_μm_thick_by_direct_absorption_percent": 0.0}, "ground_state": {"method": "r²SCAN+rVV10", "program": "dft", "energy_above_hull_meV_per_atom": 158, "magnetic_order": "none"}, "notes_on_the_results": {"notes": ["Every transition is moved up by 0.81 eV, which makes the least direct gap 4.27 eV, as in HSE06. That is also its band gap.", "The transition across r²SCAN+rVV10's least direct gap, at the zone-boundary point k = (0.5, 0.5, 0), is weak: its Kane energy 2|p|²/m is 0.85 eV, as a mean over polarisations. The first transition at that point whose mean Kane energy is 1 eV or more lies 0.99 eV higher.", "Some polarisation reaches 1 per μm at 4.27 eV, and at 4.72 eV all of them do, a spread of 0.45 eV. The first polarisation lies at 50° from c and the last at 22° from a, 88° apart.", "Up to 11 eV, the mean ε₂, smoothed by 0.1 eV, has peaks of 1.5 at 5.2 eV, 3.8 at 5.9 eV, 2.6 at 8.0 eV and 2.7 at 9.3 eV.", "The remaining notes are on the crystal's structure and ground state.", "Its volume ends 7% smaller than in the measured structure from which it began. The calculation leaves out thermal and zero-point expansion."]}, "run_times": {"this_property": ["HSE06 single point with band energies (50 atoms, 12 k-points, bands at 6 k-points): 24 s on 16 vCPUs (AMD EPYC).", "r²SCAN+rVV10 single point with independent-particle optics (50 atoms, 36 k-points, 194 bands, k·p interpolation between the k-points): 34 s on 16 vCPUs (AMD EPYC).", "r²SCAN+rVV10 single point with independent-particle optics (50 atoms, 36 k-points, 1 k-point for the optics, 70 empty bands): 26 s on 16 vCPUs (AMD EPYC).", "Together these used 22 vCPU-minutes."]}}